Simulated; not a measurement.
{"formula": "Rb2NaMnI6", "space_group": "R-3m", "property": "relaxed structure and formation energy", "method": {"name": "r²SCAN+U+rVV10 (U = 1.7 eV on Mn)", "program": "dft", "known_error": "On oxides and halides with a U in our tests, it missed measured formation enthalpies by 0.03 eV per atom and volumes by 2% on average. Its competing phases and elements may have used any of our builds. Put on one zero, their energies agreed within 0.13 meV per atom in nine of ten, but about one magnetic run in fifty ended in another state."}, "notes": ["A learned potential took the relaxation's first steps, and DFT finished it. No distortion of lower symmetry was looked for, except any that an order of spins or orbitals brings, so the crystal may be unstable against one.", "The values with spin–orbit coupling rest on a further run, with no atom moved and the spins started along c. All the others leave it out.", "The hull is built from a list of measured and predicted phases of these elements, in the same method. Most of those were relaxed by a learned potential and then loosely by DFT, which in a few left the potential's cell as it was.", "The energies of the metals with a U, and of O₂, F₂ and Cl₂, each have a shift that is fitted to measured formation enthalpies.", "The states at the Fermi level are averaged over about 0.1 eV.", "A label such as Rb1 counts that element's sites, in the structure's order.", "The formation energy is relative to bcc Rb, bcc Na, Mn's fitted energy and solid I₂.", "Our list of phases has no other structure of this formula, so none was compared.", "r²SCAN+U+rVV10 can choose the wrong magnetic order, or give one to a crystal that really has none."], "caution": "Some of these results are doubtful; see the notes after them.", "structure": {"cell": {"a": 8.088, "c": 42.373}, "sites": [["Rb", "6c", 0, 0, 0.1219], ["Rb", "6c", 0, 0, 0.3772], ["Na", "3a", 0, 0, 0], ["Na", "3b", 0, 0, 0.5], ["Mn", "6c", 0, 0, 0.25], ["I", "18h", 0.1632, 0.8368, 0.2113], ["I", "18h", 0.1629, 0.8371, 0.711]], "relaxed_in": "r²SCAN+U+rVV10 (U = 1.7 eV on Mn)", "before_relaxation": {"source": "a guess, made by putting other elements into a known structure and scaling its cell", "space_group": "Fm-3m", "cell": {"a": 11.899}, "sites": [["Rb", "8c", 0.25, 0.25, 0.25], ["Na", "4a", 0, 0, 0], ["Mn", "4b", 0.5, 0.5, 0.5], ["I", "24e", 0.2701, 0, 0]]}}, "values": {"formation_energy_eV_per_atom": -1.152, "energy_above_hull_meV_per_atom": 94, "band_gap_eV": 0.0, "states_at_fermi_level_per_eV_per_atom": 0.35, "unenhanced_sommerfeld_coefficient_mJ_per_K2_per_mol_of_atoms": 0.82, "density_g_per_cm3": 4.19, "volume_Å3_per_atom": 40.01, "magnetic_order": "antiferromagnetic", "kind_of_order_is_decided_in_this_method": false, "net_moment_μB_per_formula_unit": 0.0, "formation_energy_with_spin_orbit_eV_per_atom": -1.146, "band_gap_with_spin_orbit_eV": 0.0, "states_at_fermi_level_with_spin_orbit_per_eV_per_atom": 0.46, "dimensions_of_bonding": 3, "is_polar": false, "nearest_neighbours_Å": {"Mn–I": 2.82, "Na–I": 3.04, "Rb–I": 4.04}, "neighbours": {"Rb1 and Rb2": "12 I at 4.04 to 4.42 Å [RbI₁₂ cuboctahedron]", "Na1 and Na2": "6 I at 3.04 Å [NaI₆ octahedron, angles 85 to 95°]", "Mn": "6 I at 2.82 Å [MnI₆ octahedron]", "I1 and I2": "1 Mn at 2.82 Å, 1 Na at 3.04 Å and 4 Rb at 4.04 to 4.42 Å"}, "lowest_mixture_of_other_formulas": [{"formula": "Rb2MnI4", "space_group": "P2_1", "share_of_atoms": 0.525, "formation_energy_eV_per_atom": -1.347, "structure_is_by_analogy": true}, {"formula": "NaI", "space_group": "Fm-3m", "share_of_atoms": 0.2, "formation_energy_eV_per_atom": -1.472, "structure_is_from": "the Materials Project"}, {"formula": "RbI3", "space_group": "Pnma", "share_of_atoms": 0.2, "formation_energy_eV_per_atom": -0.905, "structure_is_from": "the Materials Project"}, {"formula": "MnI2", "space_group": "P-3m1", "share_of_atoms": 0.075, "formation_energy_eV_per_atom": -0.848, "structure_is_from": "the Materials Project"}], "energy_above_that_mixture_meV_per_atom": 94}, "notes_on_the_results": {"notes": ["The crystal's relaxation began in space group Fm-3m with 10 atoms in the primitive cell, and didn't keep that symmetry.", "Through its 6 I, each Na shares corners with 6 Mn. Through its 6 I, Mn shares corners with 6 Na. That count leaves out Rb.", "The magnetic order is undecided, since the lowest states are too close to rank with confidence.", "Against the structure on which the magnetic orders were first compared, the lowest one's relaxation strains the crystal by up to 4.6% and shifts atoms by up to 0.12 Å.", "The Mn ions lie on a symmetry axis and, by a rough count from the net moment, may have their d level partly filled. Uniform strains that split it led to no clearly lower state, but no run started from a Jahn–Teller distortion that alternates from ion to ion. So r²SCAN+U+rVV10 could have missed a gap that needs such a distortion, or an order of the orbitals or charges.", "Occupations of the d shells' natural orbitals, out of 1 for each spin, with U = 1.7 eV on Mn: Mn, majority 1.00 × 3, 0.95 × 2 and minority 0.15 × 2, 0.03 × 3.", "The electrons with a U may settle in several states, and this is the lowest that a search found in this cell.", "Its Fermi level lies about 0.2 eV below a gap of about 2.9 eV, with 4 holes between them for every 40 atoms.", "The crystal comes out as a metal with its U, which suits insulators: a U favours moments, and an order of charges or orbitals that would open a gap can be missed."]}, "run_times": {"relaxation_and_ground_state": ["The learned potential PET-OMat, first guess at the structure, which DFT may not use (10 atoms): 9 s on 4 vCPUs (Intel Xeon).", "r²SCAN+U+rVV10 single point, 9 runs (10 atoms, spin-polarised): from 16 s (3×3×3 k-mesh) to 33 s (4×4×4 k-mesh, light settings) on 4 vCPUs (Intel Xeon), summing to 3.4 min.", "r²SCAN+U+rVV10 single point, 8 runs (spin-polarised, light settings): from 10 s to 40 s (both of those: 40 atoms, 16 k-points) on 16 vCPUs, summing to 3.3 min.", "r²SCAN+U+rVV10 search for the lowest filling of the orbitals, 2 runs (10 atoms, spin-polarised, light settings): 35 s (9 k-points) and 36 s (2×2×2 k-mesh) on 4 vCPUs (Intel Xeon).", "r²SCAN+U+rVV10 search for the lowest filling of the orbitals (40 atoms, 4 k-points, spin-polarised, light settings): 31 s on 16 vCPUs (AMD EPYC).", "r²SCAN+U+rVV10 relaxation, 9 runs (spin-polarised): from 7 s (10 atoms, 5×5×5 k-mesh, 5 steps) to 3.9 min (40 atoms, 49 k-points, 8 steps) on 16 vCPUs, summing to 9.3 min.", "r²SCAN+U+rVV10 single point with band energies (40 atoms, 128 k-points, bands at 20 k-points, spin-polarised): 4.6 min on 16 vCPUs (Intel Xeon).", "r²SCAN+U+rVV10 single point with density of states (40 atoms, 16 k-points, 128-point k-mesh for the density of states, spin-polarised): 34 s on 16 vCPUs (AMD EPYC).", "r²SCAN+U+rVV10+SOC single point with density of states (40 atoms, 16 k-points, 128-point k-mesh for the density of states): 6.8 min on 16 vCPUs (Intel Xeon).", "Together these used 7.0 vCPU-hours."]}}